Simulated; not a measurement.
{"formula": "Pt4Ag", "space_group": "Immm", "property": "optical response and colour of a metal", "method": {"name": "r²SCAN", "program": "dft", "known_error": "In our tests on 21 metals, its reflectance near 633 nm missed the measured one by 4 percentage points in the median, but by 19 to 28 in copper, TiN and AuAl₂, and in an earlier test by 38 in VN."}, "notes": ["The spectrum is that of independent particles, without local fields or spin–orbit coupling. The free electrons' damping isn't calculated, but taken as 0.1 eV. The transitions between bands are smeared by 0.1 eV, and their lifetimes, which would smooth peaks and dips, are left out.", "A reflectance is a flat surface's at normal incidence, and the colour is that of its mirror reflection in daylight. They and ε are means over polarisations. The film is free-standing and has that mean ε, and the sunlight is AM1.5G. The sphere is far smaller than the wavelength, and a value for a range is a mean over photon energy.", "r²SCAN puts the filled d bands of Ag too high, so any transitions from them begin too low, in a true metal by some tenths of an eV. These are the figures of the magnetic order that is given, and can change much with that order. The plasma energy and colour can be far off if the moments are false.", "The lowest plasmon is taken as the first energy at which ε₁ rises through zero with an ε₂ under 2, or under 5 if that zero is sharp."], "caution": "The crystal's structure or ground state is in some doubt; see the notes after the results.", "values": {"unscreened_plasma_energy_of_free_electrons_eV": 5.32, "least_unscreened_plasma_energy_over_polarisations_eV": 3.67, "polarisation_of_plasmon_and_onset": "along a", "lowest_plasmon_eV": null, "interband_onset_eV": null, "reflectance_percent": {"450 nm": 66, "550 nm": 73, "633 nm": 74, "650 nm": 75}, "permittivity_at_633_nm": {"ε1": -20, "ε2": 23}, "interband_ε2": {"0.5 eV": 144, "0.75 eV": 101, "1 eV": 79, "1.25 eV": 51, "1.5 eV": 35, "2 eV": 22, "3 eV": 11, "5 eV": 4.8}, "plasmonic_quality_−ε1/ε2_at_633_nm": 0.85, "colour_CIELAB": {"L*": 88, "a*": 0, "b*": 5, "C*": 5}, "sunlight_absorbed_by_an_opaque_piece_percent": 24, "daylight_through_a_10_nm_film_percent": 19, "width_of_hyperbolic_range_eV": 0.0, "absorption_of_a_small_sphere_in_water_um2_per_um3": {"400 to 700 nm": 14, "700 to 1350 nm": 2.3}, "mean_interband_ε2_from_800_to_2500_nm": 78}, "structure": {"cell": {"a": 2.778, "b": 4.009, "c": 14.003}, "sites": [["Pt", "4i", 0, 0, 0.2016], ["Pt", "4i", 0, 0, 0.3987], ["Ag", "2a", 0, 0, 0]], "relaxed_in": "r²SCAN", "starting_structure": "a calculated one from the Alexandria database"}, "ground_state": {"method": "r²SCAN", "program": "dft", "energy_above_hull_meV_per_atom": 52, "magnetic_order": "ferromagnetic", "kind_of_order_is_decided_in_this_method": false}, "notes_on_the_results": {"notes": ["The free electrons' plasma energy is 5.32 eV (6.6 along a, 5.3 along b and 3.7 along c). The plasmon is given for light polarised along a, where the crystal conducts best. That polarisation's ε₁ first rises through zero at 6.11 eV, but with an ε₂ of 3.7 that is too damped to count as a plasmon. With such a loss a zero counts only if its width is under a fifth of its energy, and this one's width is 5.53 eV. That polarisation has no plasmon up to 24 eV.", "For light polarised along a, the ε₂ of the transitions between bands is already over 1 at 0.3 eV, the lowest energy that is looked at, so no onset is given.", "The absorption of a small sphere of it in water has no strong, clear peak between 0.5 and 5 eV, but rises to 104 μm² per μm³ by 5 eV. The sphere's plasmon needs ε₁ near −3.5 and a small ε₂.", "From 0.33 eV to 0.97 eV, ε₁ is negative for one polarisation and positive for another, and that is the widest of several such stretches. But to count as hyperbolic it has to be larger in size than ε₂ in both, and no such range is 0.05 eV wide. Within that stretch it comes nearest at 0.47 eV, where ε is −151 + 171i along a, −101 + 196i along b and 18 + 155i along c.", "The remaining notes are on the crystal's structure and ground state.", "Another structure of this formula, one from the Materials Project in space group R-3m, lies 28 meV per atom below the crystal.", "The magnetic order is undecided, since the lowest states are too close to rank with confidence. DFT often gives a metal weak moments that the real one lacks, so this one's may not be real.", "The ground state leaves out spin–orbit coupling, which is strong on Pt, and can change or remove the moments, and with them the order and any gap."]}, "run_times": {"this_property": ["r²SCAN single point with independent-particle optics (5 atoms, 1,080 k-points, 540-point k-mesh for the optics, 93 bands, k·p interpolation between the k-points, spin-polarised): 4.2 min on 4 vCPUs (Intel Xeon)."]}}